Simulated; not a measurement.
{"formula": "Mg3Rh2Ag3", "space_group": "P-62m", "property": "relaxed structure and formation energy", "method": {"name": "r²SCAN", "program": "dft", "known_error": "On alloys and other crystals with few anions or none in our tests, it missed measured formation enthalpies by 0.05 eV per atom and volumes by 1.5% on average. Its competing phases and elements may have used any of our builds. Put on one zero, their energies agreed within 0.13 meV per atom in nine of ten, but about one magnetic run in fifty ended in another state."}, "notes": ["A learned potential took the relaxation's first steps, and DFT finished it. No distortion of lower symmetry was looked for, except any that an order of spins or orbitals brings, so the crystal may be unstable against one.", "The hull is built from a list of measured and predicted phases of these elements, in the same method. Most of those were relaxed by a learned potential and then loosely by DFT, which in a few left the potential's cell as it was.", "In our tests the cohesive energies of 22 transition metals missed by 0.4 eV per atom on average, and a compound carries its elements' errors in proportion.", "The states at the Fermi level are averaged over about 0.1 eV.", "The formation energy is relative to hcp Mg, fcc Rh and fcc Ag.", "Our list of phases has no other structure of this formula, so none was compared."], "values": {"formation_energy_eV_per_atom": -0.212, "energy_above_hull_meV_per_atom": 115, "cohesive_energy_eV_per_atom": 3.29, "band_gap_eV": 0.0, "states_at_fermi_level_per_eV_per_atom": 0.32, "unenhanced_sommerfeld_coefficient_mJ_per_K2_per_mol_of_atoms": 0.76, "density_g_per_cm3": 7.41, "volume_Å3_per_atom": 16.87, "magnetic_order": "none", "dimensions_of_bonding": 3, "is_polar": false, "nearest_neighbours_Å": {"Mg–Rh": 2.64, "Rh–Ag": 2.79}, "neighbours": {"Mg": "4 Rh at 2.64 Å, 6 Ag (4 at 2.96 and 2 at 2.98 Å) and 2 Mg at 3.13 Å", "Rh": "6 Mg at 2.64 Å, 3 Ag at 2.79 Å and 2 Rh at 3.13 Å", "Ag": "2 Rh at 2.79 Å, 4 Ag (2 at 2.81 and 2 at 3.13 Å) and 6 Mg (4 at 2.96 and 2 at 2.98 Å)"}, "lowest_mixture_of_other_formulas": [{"formula": "Mg3Rh2Ag", "space_group": "Cmmm", "share_of_atoms": 0.75, "formation_energy_eV_per_atom": -0.437, "structure_is_from": "Alexandria"}, {"formula": "Ag", "share_of_atoms": 0.25}], "energy_above_that_mixture_meV_per_atom": 115}, "structure": {"cell": {"a": 7.056, "c": 3.131}, "sites": [["Mg", "3f", 0.411, 0, 0], ["Rh", "2d", "1/3", "2/3", 0.5], ["Ag", "3g", 0.7704, 0, 0.5]], "relaxed_in": "r²SCAN", "before_relaxation": {"source": "a calculated one from the Alexandria database", "space_group": "P-62m", "cell": {"a": 7.159, "c": 3.122}, "sites": [["Mg", "3f", 0.4108, 0, 0], ["Rh", "2d", "1/3", "2/3", 0.5], ["Ag", "3g", 0.7697, 0, 0.5]]}}, "notes_on_the_results": {"notes": ["No lower state came from starting with parallel spins."]}, "run_times": {"relaxation_and_ground_state": ["The learned potential PET-MAD, first guess at the structure, which DFT may not use (8 atoms): 13 s on 4 vCPUs (Intel Xeon).", "r²SCAN single point, 5 runs (8 atoms): from 9 s (275 k-points, light settings) to 20 s (784 k-points) on 4 vCPUs (Intel Xeon), summing to 77 s.", "r²SCAN relaxation (8 atoms, 324 k-points, 4 steps): 18 s on 4 vCPUs (Intel Xeon).", "r²SCAN relaxation (8 atoms, 784 k-points, 5 steps): 8 s on 16 vCPUs (AMD EPYC).", "r²SCAN single point with band energies (8 atoms, 468 k-points, bands at 172 k-points): 42 s on 4 vCPUs (Intel Xeon).", "Together these used 12 vCPU-minutes."]}}